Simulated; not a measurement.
{"formula": "CsBiUO6", "space_group": "Imma", "property": "refractive index and optical absorption", "method": {"name": "r²SCAN by independent particles, moved to HSE06's gap, without excitons, local fields, phonons or spin–orbit coupling", "program": "dft", "known_error": "In our tests on 54 crystals with direct gaps over 1.2 eV, it missed the refractive index measured below the gap by 3% on average, while Abbe numbers were about a quarter too high, and absorption near the edge was often only half the measured."}, "notes": ["With an empty 5f shell, the real absorption can begin far under HSE06's gap. UO₃'s begins about 1 eV under it (Wei et al., Chem. Sci. 16, 6744, 2025), and uranyl salts absorb from 2.5 eV (Skrodzki et al., Sci. Rep. 8, 11629, 2018), though our HSE06 gives UO₂F₂ a gap of 5.0 eV. If p, d or f levels of Bi and uranium form a band edge, spin–orbit coupling mixes them, which can brighten a weak or forbidden transition, though not one that parity forbids, and can shrink the spread between polarisations. r²SCAN misplaces the f levels of uranium, so the transitions from or to them are unreliable.", "The onsets share the error of HSE06's gap. In our three tests on gaps that end in an empty f level, HSE06 without spin–orbit coupling lay 0 to 1.1 eV above the measured optical gap.", "Coordinates of k are in the reciprocal axes of the conventional cell.", "The remaining notes are on the crystal's structure and ground state.", "Where empty 5f levels set the gap, that in r²SCAN can be far narrower than a hybrid functional's, and we haven't tested it against measurement.", "With spin–orbit coupling a gap in r²SCAN is usually too narrow, so it needn't be nearer the real one than the gap without."], "caution": "Some of these results are doubtful; see the notes after them.", "values": {"refractive_index_at_long_wavelengths": 2.1, "electronic_permittivity": 4.39, "refractive_index_at_589_nm": 2.23, "refractive_index_at_589_nm_by_polarisation": {"along a": 2.33, "along b": 2.16, "along c": 2.21}, "birefringence_at_long_wavelengths": 0.108, "birefringence_at_589_nm": 0.174, "abbe_number": null, "onset_of_direct_absorption_at_1_per_μm_eV": 2.72, "onset_above_band_gap_eV": 0.43, "onset_of_direct_absorption_at_10_per_μm_eV": 2.94, "direct_absorption_at_589_nm_per_μm": 0, "efficiency_of_an_ideal_solar_cell_0.5_μm_thick_by_direct_absorption_percent": 8.3}, "structure": {"cell": {"a": 7.607, "b": 7.987, "c": 11.097}, "sites": [["Cs", "4e", 0, 0.25, 0.615], ["Bi", "4c", 0.25, 0.25, 0.25], ["U", "4a", 0, 0, 0], ["O", "4e", 0, 0.25, 0.3267], ["O", "4e", 0, 0.25, 0.9398], ["O", "16j", 0.1894, 0.0612, 0.1235]], "relaxed_in": "r²SCAN", "starting_structure": "a calculated one from the Alexandria database"}, "ground_state": {"method": "r²SCAN", "program": "dft", "energy_above_hull_meV_per_atom": 18, "magnetic_order": "none"}, "notes_on_the_results": {"notes": ["Every transition is moved up by 0.88 eV, which makes the least direct gap 2.29 eV, as in HSE06. That is also its band gap.", "The transition across r²SCAN's least direct gap, at the zone-boundary point k = (0, 0, 1), is forbidden or nearly so: its Kane energy 2|p|²/m is under 0.01 eV. No transition at that point up to 3.0 eV higher has a mean Kane energy of 1 eV.", "Direct absorption that is under 1 per μm, but can still matter in a thick piece, begins at the least direct gap of 2.29 eV.", "Some polarisation reaches 1 per μm at 2.66 eV, and at 2.90 eV all of them do, a spread of 0.24 eV. By axis, it is first reached at 2.71 eV along a, 2.66 eV along b and 2.90 eV along c.", "Up to 9 eV, the mean ε₂, smoothed by 0.1 eV, has peaks of 2.0 at 3.1 eV, 4.0 at 4.5 eV and 4.2 at 6.4 eV.", "The mean index rises by 0.1648 from 656 to 486 nm, for an Abbe number of 7.5, which doesn't count, since the crystal absorbs at or near those wavelengths.", "Sunlight (AM1.5G) offers 9.1 mA/cm² above the band gap of 2.29 eV, of which a film 500 nm thick on a mirror, with no reflection at its front, absorbs 4.6. With only the radiative loss of a perfect absorber with that gap, a film's efficiency would be 8.3%.", "Spin–orbit coupling, which is left out, narrows the least direct gap by 0.14 eV, and may move the onsets by as much."]}, "run_times": {"this_property": ["HSE06 single point with band energies (18 atoms, 48 k-points, bands at 4 k-points): 3.1 min on 16 vCPUs (Intel Xeon).", "r²SCAN single point with independent-particle optics (18 atoms, 48 k-points, 12-point k-mesh for the optics, 165 bands, k·p interpolation between the k-points): 2.5 min on 4 vCPUs (Intel Xeon).", "r²SCAN single point with independent-particle optics (18 atoms, 48 k-points, 1 k-point for the optics, 49 empty bands): 30 s on 4 vCPUs (Intel Xeon).", "Together these used 61 vCPU-minutes."]}}